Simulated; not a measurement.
{"formula": "In7GaO12", "space_group": "C2/c", "property": "point defect", "of": {"defect": "interstitial In"}, "method": {"name": "HSE06 supercell at one k-point, with the atoms held where r²SCAN left them after a search in PBEsol, and corrected for its size", "program": "VASP 6.6.1, with our DFT code for the band gap and the permittivities, and pydefect 0.10.1 for the correction", "known_error": "This sort of defect wasn't checked systematically, but donors' levels deeper than 0.1 eV were 0.3 eV from measured ones on average, and anion vacancies' 0.5 eV."}, "notes": ["Charges from +3 to +1 were calculated, in a supercell of 80 atoms whose images lie 10.0 Å apart. There, at one mean-value k-point, away from Γ, VASP relaxed seven defect structures with PBEsol, and then, with r²SCAN, the best at each charge that the defect held. A relaxation stops, often at its first step in the second functional, once it is predicted to gain under 4 meV more in the first or 8 meV in the second, and that gain is counted. One that runs out of steps may have up to 50 meV left. The size correction (after Kumagai and Oba) uses a static permittivity of 10.8 to 11.0 by axis.", "Each charge's spin was chosen in PBEsol, at a k-point that splits degenerate levels, so a higher one may be the true one. Only its likeliest places were calculated, so a lower one may have been missed. Only the nearest neighbours are listed, so longer bonds may be left out.", "The remaining notes are on the crystal's structure and ground state.", "The gap of an oxide of Zn, Cd, In or tetravalent Sn in r²SCAN is often half the real one."], "caution": "Some of these results are doubtful; see the notes after them.", "structure": {"cell": {"a": 14.171, "b": 10.045, "c": 10.043, "beta": 134.84}, "sites": [["In", "4a", 0, 0, 0], ["In", "4e", 0, 0.2204, 0.25], ["In", "4e", 0, 0.7093, 0.25], ["In", "8f", 0.2148, 0.2512, 0.7178], ["In", "8f", 0.2446, 0.4973, 0.5299], ["Ga", "4b", 0, 0.5, 0], ["O", "8f", 0.0841, 0.3729, 0.4545], ["O", "8f", 0.098, 0.1341, 0.7419], ["O", "8f", 0.1269, 0.3665, 0.0392], ["O", "8f", 0.1336, 0.4155, 0.7617], ["O", "8f", 0.1346, 0.1396, 0.2293], ["O", "8f", 0.1398, 0.0983, 0.5065]], "relaxed_in": "r²SCAN", "starting_structure": "an ordered model of a disordered alloy, made by putting other elements into a structure from the Materials Project or the Crystallography Open Database and relaxing it with the learned potential PET-OMat"}, "values": {"host_band_gap_eV": 2.66, "stable_charges": null, "transition_levels": [{"charges": "+3/+2", "above_valence_band_eV": null, "below_conduction_band_eV": null}, {"charges": "+2/+1", "above_valence_band_eV": null, "below_conduction_band_eV": null}, {"charges": "+1/0", "above_valence_band_eV": null, "below_conduction_band_eV": null}]}, "ground_state": {"method": "r²SCAN", "program": "our DFT code", "energy_above_hull_meV_per_atom": 19, "magnetic_order": "none"}, "notes_on_the_results": {"notes": ["VASP then ran HSE06 on three of the defect's structures and on the perfect cell, with the atoms held. Those are the states that were stable in r²SCAN or might become so, and the hybrid hasn't tested any other charge. The valence-band top is the perfect cell's highest level, moved by r²SCAN's step from its k-point to the true top, and the gap of 2.7 eV is HSE06's by our DFT code.", "The study in r²SCAN has these doubts. Whether a charge more negative than +1 is stable isn't known, since that turns on an energy that this method can't give. The hybrid ran only on its structures, so a level beside a charge of 0 isn't settled here either.", "A carrier is widely spread in the hybrid. In so small a cell its exchange with itself and the size correction then make its level too deep, so that isn't settled.", "As the Fermi level rises through the gap, the defect's charge seems to go from +3 to +2, then +1, then 0. (+3/+2) isn't settled, and came out 2.48 eV above the valence-band top and 0.18 eV below the conduction-band bottom. (+2/+1) isn't settled: at a charge of +1, a further electron may well be held like the one before it, but this method can't show by how much. (+1/0) isn't settled: at a charge of +1, a further electron may well be held like the one before it, but this method can't show by how much. It isn't known whether the defect can turn negative.", "Counting from the valence-band top, the study from r²SCAN's energies, in the same gap, has (+3/+1) not settled; (+1/0) not settled. Not all of that study's levels are settled.", "At a charge of +3, it has 6 O at 2.15 to 2.29 Å, and one In atom has moved 0.7 Å away from it. At a charge of +2, with one unpaired electron, it has 6 O at 2.16 to 2.33 Å, and one In atom has moved 0.7 Å away from it.", "At a charge of +2 a carrier has a wide orbital, which in so small a cell gains up to 0.13 eV too much by exchange with itself, so it may be bound that much less.", "These further numbers aren't settled. By HSE06's own states, at +3, +2 and +1, (+2/+1) lies 0.02 eV inside the conduction band. The energy of so spread an electron depends on the cell. At its one k-point, the perfect crystal's lowest empty level lies 0.95 eV above the conduction-band bottom, and the electron gains up to 0.13 eV by exchange with itself.", "HSE06 often makes so wide a gap too narrow, by a few tenths of an eV or, in the widest, by over 2 eV, so levels may lie further from one edge or both than is given, and one just inside the true gap may be missed."]}, "run_times": {"this_property": ["Our DFT code, r²SCAN single point (40 atoms, 24 k-points): 13 s on 4 vCPUs (AMD EPYC).", "Our DFT code, HSE06 single point with band energies (40 atoms, 3×3×3 k-mesh, bands at 3 k-points): 5.2 min on 32 vCPUs (AMD EPYC).", "Our DFT code, r²SCAN single point with band energies (40 atoms, 32 k-points, bands at 4 k-points): 14 s on 16 vCPUs (AMD EPYC).", "Our DFT code, r²SCAN DFPT Γ-point phonons, permittivity and Born charges with their ground state (40 atoms, 3×3×3 k-mesh, further k-points of its own for the field's response): 6.8 min on 16 vCPUs (AMD EPYC).", "pydefect, finite-size charge corrections, 15 runs: 2 to 3 s each on 4 vCPUs (AMD EPYC), summing to 32 s.", "Its runs, timed or not, include those on the perfect crystal, and the semilocal search for the defect's structures."]}}